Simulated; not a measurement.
{"formula": "FeGeSi30", "space_group": "P1", "property": "band gap", "method": {"name": "HSE06, without phonons or spin–orbit coupling, but for the values that name the coupling", "program": "dft", "known_error": "In our tests on eight compounds of Cr, Fe, Co or Ni without moments, HSE06's gap was always wider than the measured one, by 0.5 to 2.3 eV, about as much as it lay above plain r²SCAN's."}, "notes": ["Whether the gap is direct is left open, since the calculated cell is nearly 16 copies of a smaller one, whose bands it folds together.", "If this gap lies between the filled and the empty d levels of Fe, HSE06 may overstate it, since in pyrite it sets such levels over 1 eV farther apart than GW does (Zhang and Jiang, 2021, Front. Chem. 9, 747972).", "The remaining notes are on the crystal's structure and ground state.", "r²SCAN puts the magnetic metals Cr, Fe and Co too low in energy beside many of their compounds, so one that has been made can seem unstable, most of all where that element is among its competing phases."], "values": {"band_gap_eV": 1.22, "gap_type": null, "least_direct_gap_eV": null, "band_gap_with_spin_orbit_eV": 1.22}, "structure": {"cell": {"a": 8.589, "b": 9.408, "c": 9.41, "alpha": 70.52, "beta": 68.58, "gamma": 68.6}, "sites": [["Fe", "1a", -0.0001, -0.0002, 0], ["Ge", "1a", 0.7508, 0.6888, 0.1863], ["Si", "1a", 0.0006, 0.2464, 0.2497], ["Si", "1a", 0.0024, 0.4961, 0.2509], ["Si", "1a", 0.2392, 0.8195, 0.0596], ["Si", "1a", 0.248, 0.0615, 0.5653], ["Si", "1a", 0.2476, 0.5604, 0.8144], ["Si", "1a", 0.2472, 0.8133, 0.3109], ["Si", "1a", 0.2478, 0.5639, 0.0627], ["Si", "1a", 0.249, 0.3091, 0.8139], ["Si", "1a", 0.2503, 0.0606, 0.314], ["Si", "1a", 0.2498, 0.3112, 0.5634], ["Si", "1a", 0.4957, 0.6248, 0.3765], ["Si", "1a", 0.4974, 0.6243, 0.6259], ["Si", "1a", 0.4969, 0.875, 0.8743], ["Si", "1a", 0.499, 0.3759, 0.1251], ["Si", "1a", 0.4992, 0.8746, 0.6237], ["Si", "1a", 0.4996, 0.1235, 0.876], ["Si", "1a", 0.5007, 0.1254, 0.1249], ["Si", "1a", 0.5001, 0.3739, 0.3757], ["Si", "1a", 0.7487, 0.4367, 0.6874], ["Si", "1a", 0.7483, 0.6857, 0.935], ["Si", "1a", 0.7502, 0.1857, 0.6905], ["Si", "1a", 0.7507, 0.9377, 0.4362], ["Si", "1a", 0.7506, 0.1861, 0.4395], ["Si", "1a", 0.7502, 0.434, 0.9374], ["Si", "1a", 0.7597, 0.9439, 0.1798], ["Si", "1a", 0.9992, 0.75, 0.5002], ["Si", "1a", 0.9987, 0.75, 0.7514], ["Si", "1a", 0.9993, 0.9986, 0.761], ["Si", "1a", 0.9995, 0.2391, 0.0003], ["Si", "1a", 0.9998, 0.4987, 0.5011]], "relaxed_in": "r²SCAN", "starting_structure": "a calculated one from the Open Quantum Materials Database"}, "ground_state": {"method": "r²SCAN", "program": "dft", "energy_above_hull_meV_per_atom": 107, "band_gap_eV": 0.74, "magnetic_order": "none"}, "notes_on_the_results": {"notes": ["Spin–orbit coupling doesn't change the gap in r²SCAN on this structure, and so is taken not to change HSE06's."]}, "run_times": {"this_property": ["HSE06 single point with band energies (32 atoms, 18 k-points, bands at 7 k-points): 54 s on 32 vCPUs (AMD EPYC).", "r²SCAN+SOC single point with band energies (32 atoms, 36 k-points, with a search for the band edges over many further k-points): 2.8 min on 16 vCPUs (AMD EPYC).", "Together these used 74 vCPU-minutes.", "Of these, the runs added for a study of the band edges with spin–orbit coupling (methods run: r²SCAN+SOC) used 45 vCPU-minutes.", "A calculation may also rest on runs that weren't added for it."]}}